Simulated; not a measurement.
{"formula": "Ba3P6O6N8", "space_group": "P-3", "property": "surface energy and band edges", "of": {"face": "(0 0 0 1)", "termination": "half a plane of Ba, with Ba at 0.73 Å and 3 O at 1.13 Å beneath it as cut"}, "method": {"name": "r²SCAN on a slab, with HSE06 for the band edges that are marked so", "program": "dft", "known_error": "In our tests on ten faces, ionisation energies were on average 0.4 eV off in HSE06 and 0.8 in r²SCAN, and up to 1.1 and 1.7 too low (MgO), and seven faces' affinities 0.3 and 0.4 eV off on average, and up to 0.9 and 1.2; the surface energy is untested."}, "notes": ["The cut leaves half of one plane on each side, and a face that ends in a whole plane can have very different values.", "The slab is bare and stoichiometric. A learned potential (PET-OMat) chose its cut and starting positions, from which r²SCAN relaxed it, with its middle held. A reconstruction may have been missed.", "The remaining notes are on the crystal's structure and ground state.", "The gap in r²SCAN is typically 20 to 30% too narrow, by our tests."], "structure": {"cell": {"a": 7.419, "c": 6.333}, "sites": [["Ba", "1a", 0, 0, 0], ["Ba", "2d", "1/3", "2/3", 0.1146], ["P", "6g", 0.1763, 0.4002, 0.6027], ["O", "6g", 0.0772, 0.3679, 0.8211], ["N", "2d", "1/3", "2/3", 0.5724], ["N", "6g", 0.0229, 0.3283, 0.4019]], "relaxed_in": "r²SCAN", "starting_structure": "a measured one from the Crystallography Open Database", "slab": {"atoms": 138, "thickness_A": 19.0, "surface_cell": {"a": 7.42, "b": 12.85, "gamma": 90.0}}}, "values": {"surface_energy_J_per_m2": 0.89, "ionisation_energy_eV": 3.22, "electron_affinity_eV": -1.9, "ionisation_energy_hse06_eV": 3.82, "electron_affinity_hse06_eV": -2.2, "tensile_surface_stress_averaged_over_directions_N_per_m": 0.7, "outer_atoms_move_out_from_slab_middle_A": {"Ba": -0.68}}, "ground_state": {"method": "r²SCAN", "program": "dft", "energy_above_hull_meV_per_atom": 0, "magnetic_order": "none"}, "notes_on_the_results": {"notes": ["The slab's lowest empty level lies 2.4 eV below the crystal's conduction band. It isn't counted as a state of the face, since it is bound by under 0.7 eV, if at all, and so probably spreads into the vacuum.", "The cut breaks 18.9 Ba–O (2.74 to 2.79 Å) bonds per nm², besides 6.3 Ba–N (3.47 Å) contacts, for the two new faces together."]}, "run_times": {"this_property": ["The learned potential PET-OMat, first guess at the structure, which DFT may not use (23 atoms): 12 s on 4 vCPUs (AMD EPYC).", "The learned potential PET-OMat, screening and relaxations of candidate slabs, 4 runs: from 1.9 min (at most 128 atoms, 1 face) to 12 min (at most 128 atoms, 14 faces) on 16 vCPUs, summing to 20 min.", "r²SCAN relaxation in a fixed cell, 6 runs (cell with vacuum): from 21 s (46 atoms, 9 k-points, 7 steps) to 1.7 min (138 atoms, 4 k-points, 8 steps) on 16 vCPUs (AMD EPYC), summing to 6.6 min.", "r²SCAN single point, 9 runs: from 13 s (46 atoms, 24 k-points) to 63 s (138 atoms, 9 k-points, cell with vacuum) on 16 vCPUs (AMD EPYC), summing to 4.9 min.", "r²SCAN single point, 3 runs: from 17 s (23 atoms, 48 k-points) to 39 s (46 atoms, 4 k-points, cell with vacuum) on 4 vCPUs (AMD EPYC), summing to 87 s.", "r²SCAN single point with band energies, 3 runs (cell with vacuum): from 66 s (69 atoms, 12 k-points, bands at 20 k-points) to 2.3 min (138 atoms, 6 k-points, bands at 17 k-points) on 16 vCPUs (AMD EPYC), summing to 5.5 min.", "r²SCAN single point with band energies, 2 runs (23 atoms, bands at 1 k-point): 8 s (18 k-points) and 10 s (36 k-points) on 4 vCPUs (AMD EPYC).", "HSE06 single point with band energies (23 atoms, 18 k-points, bands at 2 k-points): 19 s on 16 vCPUs (AMD EPYC).", "HSE06 single point, 2 runs (cell with vacuum): 7.7 min (46 atoms, 4 k-points) and 26 min (92 atoms, 2 k-points) on 16 vCPUs (AMD EPYC).", "HSE06 single point (92 atoms, 4 k-points, cell with vacuum): 48 min on 32 vCPUs (AMD EPYC).", "Together these used 45 vCPU-hours.", "These runs were for 3 cuts of its faces together."]}}